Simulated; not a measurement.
{"formula": "C4H7LiO2", "space_group": "P2_1/c", "property": "band gap", "method": {"name": "HSE06, without phonons or spin–orbit coupling, but for the values that name the coupling", "program": "dft"}, "values": {"band_gap_eV": 7.0, "gap_type": "direct", "valence_top_at": "Γ", "conduction_bottom_at": "Γ", "least_direct_gap_eV": 7.0, "band_gap_with_spin_orbit_eV": 7.0}, "structure": {"cell": {"a": 11.59, "b": 4.889, "c": 8.595, "beta": 86.86}, "sites": [["Li", "4e", 0.0013, 0.0983, 0.3558], ["H", "4e", 0.1633, 0.139, 0.1189], ["H", "4e", 0.2428, 0.2296, 0.9494], ["H", "4e", 0.272, 0.7981, 0.6371], ["H", "4e", 0.3505, 0.7248, 0.462], ["H", "4e", 0.3537, 0.1227, 0.2592], ["H", "4e", 0.4304, 0.2018, 0.0822], ["H", "4e", 0.4668, 0.5932, 0.6874], ["C", "4e", 0.1207, 0.5891, 0.422], ["C", "4e", 0.2097, 0.0528, 0.0153], ["C", "4e", 0.3075, 0.6301, 0.5653], ["C", "4e", 0.3947, 0.0333, 0.1534], ["O", "4e", 0.0713, 0.048, 0.8195], ["O", "4e", 0.0971, 0.6638, 0.9514]], "relaxed_in": "r²SCAN+rVV10", "starting_structure": "one from the Crystallography Open Database, whose cell is measured, but whose atoms' places may be assumed or poorly refined"}, "ground_state": {"method": "r²SCAN+rVV10", "program": "dft", "energy_above_hull_meV_per_atom": 56, "band_gap_eV": 5.62, "magnetic_order": "none"}, "notes_on_the_results": {"notes": ["Spin–orbit coupling doesn't change the gap in r²SCAN on this structure, and so is taken not to change HSE06's.", "The remaining notes are on the crystal's structure and ground state.", "Its volume ends 9% smaller than in the measured structure from which it began. The calculation leaves out thermal and zero-point expansion."], "on_the_method": {"known_error": "In our tests on 19 crystals other than halides to which it gave over 6 eV, HSE06 missed the measured gap, mostly an edge of absorption, by 0.65 eV on average, and was usually too narrow."}}, "run_times": {"this_property": ["HSE06 single point with band energies (56 atoms, 18 k-points, bands at 7 k-points): 27 s on 16 vCPUs (AMD EPYC).", "r²SCAN single point, 2 runs (56 atoms): 5 s (24 k-points) and 13 s (96 k-points) on 16 vCPUs (AMD EPYC).", "r²SCAN single point with band energies, 2 runs (56 atoms, 24 k-points): 9 s (bands at 22 k-points) and 19 s (bands at 73 k-points) on 16 vCPUs (AMD EPYC).", "r²SCAN+SOC single point with band energies (56 atoms, 24 k-points, with a search for the band edges over many further k-points): 19 s on 16 vCPUs (AMD EPYC).", "Together these used 25 vCPU-minutes.", "Of these, the runs added for a study of the band edges with spin–orbit coupling (methods run: r²SCAN, r²SCAN+SOC) used 17 vCPU-minutes.", "A calculation may also rest on runs that weren't added for it."]}}